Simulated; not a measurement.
{"material": "amorphous As₁₀Te₉₀", "family": "selector and phase-change alloys", "design": {"base": "Te", "second": "As", "second_percent": 10, "third": null, "third_percent": 0, "fourth": null, "fourth_percent": 0}, "nominal_atomic_percent": {"As": 10.0, "Te": 90.0}, "method": "One cell of this glass, which learned potentials quenched from the melt and DFT then relaxed. One cell's values scatter about the glass's. The melts were cooled under a load, which was chosen to bring six trial glasses near their measured densities. So fast a quench leaves more disorder than a real glass has, and the composition may really crystallise or unmix. VASP then calculated the cells in r²SCAN+rVV10 at one k-point, without spin. A cell counts as relaxed if no force is over 0.15 eV/Å. A learned potential proposes how the ions follow a strain or a field, and directions in which it slides are pinned. That can leave one cell's modulus a fifth too high. The moduli are Voigt's averages, an upper bound. Neighbours are counted within 0.4 Å of the sum of their covalent radii but not across four-membered rings, and their means are over the atoms. The mean bond length averages each kind of bond's median. The formation energy is from the elements' crystals and molecules, whose runs had their own cutoff and k-meshes, with no correction. The electrons' responses are plain r²SCAN's. The spectrum is of independent electrons on a finer mesh, with the empty bands raised by HSE06's shift. Tauc's line is fitted where α is 100,000 to 400,000 per cm. The index is at 1550 nm, from that spectrum alone. The index leaves out the defects' absorption, below the Tauc gap or under 0.25 eV in r²SCAN. A nearly gapless cell's index can be a fifth from the others'.", "check_against_measurements": {"summary": "Against measurements on chalcogenide films and glasses, this method's mean error, and its root-mean-square error in a change, were: density 3% low and 4% (32 cases, and 1 with no value); Young's modulus 14% low and 20% (32 cases); index 7% high and 11% (18 cases); dielectric constant κ 4% high and 24% (8 cases, and 2 with no value); Tauc gap 22% low and 29% (27 cases). Over amorphous materials of all sorts, they were 1% high and 2% for 50 bond lengths, and 1% high and 13% for 53 coordination numbers. Between like materials the Tauc gap did no better than predicting no change. There were too few cases to judge dielectric constant κ. No formation energy or thermal conductivity was compared.", "properties": {"density": {"bar": "met", "least_change_taken_as_resolved": "10%"}, "Young's modulus": {"bar": "missed, with an error in a change of 20%, against a bar of 13% and 44% for predicting no change", "least_change_taken_as_resolved": "22%"}, "refractive index": {"bar": "missed, with an error in a change of 11%, against a bar of 3.5% and 22% for predicting no change", "least_change_taken_as_resolved": "13%"}, "mean bond length": {"bar": "missed, with an error in a change of 2.7% among films, against a bar of 2% and 22% for predicting no change", "least_change_taken_as_resolved": "4%"}, "mean coordination number": {"bar": "missed, with an error in a change of 13% (15% among films), against a bar of 10% and 69% for predicting no change", "least_change_taken_as_resolved": "17%"}}, "failed": {"Tauc gap, between like materials": "an error in a change of 29%, against a bar of 9% and 24% for predicting no change"}}, "atoms_in_the_cell": {"As": 10, "Te": 90}, "density_g_per_cm3": 5.707, "youngs_modulus_gpa": 18.127, "mean_coordination": 2.36, "mean_bond_length_angstrom": 2.816, "formation_energy_ev_per_atom": 0.136, "bulk_modulus_gpa": 16.581, "shear_modulus_gpa": 6.878, "failures": [], "structure_from_the_learned_potential": {"cubic_cell_side_angstrom": 15.062, "positions_angstrom": {"As": [[12.017, 8.355, 5.394], [9.578, 4.582, 1.568], [2.341, 14.823, 12.979], [1.774, 2.127, 5.804], [6.62, 2.376, 0.784], [11.325, 4.706, 4.953], [8.694, 3.205, 14.79], [11.367, 13.147, 13.885], [14.709, 6.598, 11.939], [5.244, 1.407, 7.066]], "Te": [[6.607, 9.452, 13.886], [14.616, 7.776, 14.918], [0.806, 7.865, 6.089], [4.929, 2.642, 13.829], [11.863, 7.323, 14.562], [8.604, 11.274, 5.082], [13.11, 11.061, 13.532], [6.846, 1.109, 9.127], [0.936, 0.934, 3.654], [12.928, 2.715, 6.728], [4.349, 6.044, 4.383], [3.969, 10.261, 6.423], [0.141, 1.606, 7.845], [8.415, 3.97, 6.996], [10.239, 2.785, 3.393], [10.051, 6.927, 4.251], [1.96, 11.679, 0.111], [12.189, 3.973, 10.539], [11.461, 7.065, 11.63], [13.656, 12.328, 11.096], [1.081, 4.725, 5.702], [10.825, 9.839, 11.307], [3.241, 13.345, 2.335], [7.41, 8.364, 11.517], [14.384, 10.637, 2.059], [7.324, 14.324, 3.244], [8.539, 9.884, 2.611], [1.966, 7.297, 8.65], [5.494, 13.956, 6.251], [4.164, 12.974, 13.441], [13.154, 6.973, 7.374], [1.5, 9.968, 12.149], [11.459, 14.311, 5.239], [8.025, 5.507, 13.599], [4.442, 5.784, 1.023], [7.411, 5.191, 2.948], [14.702, 4.92, 9.798], [3.049, 3.027, 9.911], [6.659, 13.146, 8.894], [7.211, 14.862, 0.409], [12.728, 1.543, 12.13], [10.888, 13.178, 11.124], [13.195, 1.765, 3.238], [5.59, 11.704, 2.338], [3.35, 0.304, 9.546], [12.98, 1.522, 0.374], [2.17, 13.693, 6.707], [11.036, 12.882, 1.779], [2.917, 1.825, 0.466], [14.486, 13.708, 7.449], [6.142, 9.727, 8.085], [13.863, 7.773, 3.615], [6.303, 14.876, 12.514], [14.498, 10.91, 6.565], [10.715, 6.36, 8.734], [9.748, 9.369, 8.724], [7.891, 12.59, 11.936], [9.481, 1.34, 11.422], [15.003, 8.799, 10.08], [9.431, 0.263, 6.802], [2.907, 7.649, 14.653], [5.885, 3.741, 10.353], [6.859, 5.976, 8.094], [12.184, 4.444, 14.801], [4.794, 0.389, 3.681], [7.216, 7.387, 0.71], [2.612, 3.994, 2.226], [8.814, 4.003, 11.071], [7.715, 8.145, 6.378], [9.219, 12.278, 8.039], [13.6, 4.928, 3.538], [13.751, 13.239, 2.788], [3.613, 9.56, 2.106], [3.601, 5.151, 6.998], [11.097, 1.682, 8.669], [4.901, 7.115, 10.987], [9.117, 11.86, 14.375], [5.445, 8.588, 4.11], [14.959, 4.623, 14.075], [10.257, 0.621, 0.474], [11.413, 11.536, 5.653], [6.633, 2.803, 5.233], [2.909, 11.661, 8.689], [0.497, 14.045, 14.685], [2.253, 5.956, 12.352], [0.31, 2.267, 12.463], [11.369, 10.051, 1.92], [1.289, 11.818, 4.608], [3.983, 9.895, 10.987], [1.028, 14.207, 10.733]]}}, "structure_relaxed_by_dft": {"cubic_cell_side_angstrom": 15.268, "positions_angstrom": {"As": [[12.096, 8.464, 5.787], [9.815, 4.87, 1.743], [2.515, 15.036, 13.109], [2.053, 2.246, 5.731], [7.093, 2.412, 1.077], [11.484, 4.836, 5.247], [9.128, 3.341, 15.156], [11.463, 13.213, 13.849], [14.935, 6.715, 12.111], [5.449, 1.321, 7.155]], "Te": [[6.801, 9.534, 14.088], [14.691, 7.933, 15.242], [0.676, 7.906, 6.238], [5.472, 2.979, 14.353], [11.996, 7.345, 14.797], [8.613, 11.404, 5.168], [13.333, 11.433, 13.311], [6.969, 1.19, 9.277], [0.961, 1.17, 3.645], [13.378, 2.834, 7.198], [4.267, 6.233, 4.34], [3.98, 10.272, 6.307], [0.558, 1.612, 7.799], [8.687, 4.014, 7.183], [10.394, 3.024, 3.577], [10.154, 7.019, 4.585], [1.667, 12.029, 0.174], [12.327, 4.113, 10.811], [11.681, 7.106, 11.881], [13.514, 12.509, 10.675], [1.145, 4.87, 5.754], [10.69, 9.773, 11.602], [3.217, 13.731, 2.652], [7.754, 8.817, 11.553], [14.513, 10.772, 1.235], [7.454, 14.603, 3.471], [8.488, 9.996, 2.694], [2.072, 7.353, 8.729], [5.876, 14.02, 6.534], [4.178, 13.172, 13.763], [13.378, 6.988, 7.622], [1.534, 10.225, 12.299], [11.707, 14.282, 4.826], [8.323, 5.534, 13.776], [4.306, 6.003, 0.998], [7.539, 5.375, 2.973], [14.866, 5.008, 10.062], [3.146, 2.74, 9.855], [6.558, 12.765, 8.935], [7.424, 15.024, 0.655], [12.938, 1.637, 12.181], [10.938, 13.478, 10.725], [13.361, 2.027, 3.706], [5.335, 11.928, 2.242], [3.402, 15.226, 9.509], [13.168, 1.569, 0.879], [2.085, 13.678, 6.603], [11.177, 13.068, 1.38], [3.153, 2.039, 0.214], [14.658, 14.09, 7.436], [5.685, 9.121, 8.165], [13.836, 8.087, 3.876], [6.45, 0.002, 12.917], [14.405, 11.194, 6.553], [10.788, 6.394, 8.938], [9.972, 9.215, 8.882], [7.811, 12.971, 12.082], [9.072, 1.355, 12.288], [0.039, 8.864, 10.327], [10.054, 0.324, 6.66], [2.841, 7.878, 14.784], [5.855, 3.467, 10.382], [6.962, 6.06, 7.94], [12.516, 4.336, 0.025], [4.97, 0.476, 3.742], [7.354, 7.495, 0.749], [2.641, 4.035, 2.152], [8.919, 3.92, 11.361], [7.793, 8.363, 6.403], [9.225, 12.152, 8.408], [13.699, 5.17, 3.749], [13.744, 13.441, 2.394], [3.568, 9.79, 2.224], [3.681, 5.363, 7.026], [11.952, 0.782, 8.595], [5.111, 7.569, 11.474], [9.156, 11.782, 14.254], [5.526, 8.729, 4.114], [15.132, 4.655, 14.368], [10.485, 0.728, 0.81], [11.621, 11.515, 5.58], [6.897, 2.79, 5.487], [2.771, 11.673, 8.569], [0.504, 14.557, 14.736], [2.288, 6.194, 12.535], [0.235, 2.259, 12.807], [11.011, 10.095, 1.533], [1.095, 11.992, 4.565], [4.053, 10.141, 11.142], [1.164, 14.389, 10.916]]}}, "run_times": ["melt and quench on a learned NEP in LAMMPS, and an anneal on PET-MAD-S 1.6, 6 runs (100 atoms): 594 to 821 s each on 4 vCPUs (Intel Xeon).", "r²SCAN+rVV10 relaxation in VASP, 5 runs (100 atoms): 891 to 3,863 s each on 16 vCPUs (AMD EPYC, Intel Xeon).", "a step, with no result, 3 runs: 58 to 136 s each on 16 vCPUs (AMD EPYC, Intel Xeon).", "r²SCAN+rVV10 elastic constants in VASP, 5 runs (100 atoms): 1,072 to 2,353 s each on 16 vCPUs (AMD EPYC, Intel Xeon).", "HSE06 levels in VASP, 3 runs (100 atoms): 235 to 331 s each on 16 vCPUs (Intel Xeon).", "r²SCAN optical spectrum in VASP, 3 runs (100 atoms): 438 to 918 s each on 16 vCPUs (AMD EPYC, Intel Xeon)."]}